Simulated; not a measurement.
{"series": "A molecule breaks one of a surface atom's bonds (the proton's relay: none; the surface: Ge(110), with one H on each top Ge atom; the site: 1; the bond: to *GeH (a chain bond); the atom's end groups: H; the atom's bonds to the solid: 3)", "what_changes": "the etchant", "about": "These values are gathered from the members' own records, and the series may have further members that aren't given here. A pair of members is compared in the methods that have both. The methods disagree on it if two put it in opposite orders, each by more than any stated margin, and it's otherwise too close to tell if one is within that margin. Signs are counted likewise. A percentage is null where the mean size is within the margin. Agreement between methods doesn't show that they're right.", "quantities": [{"quantity": "the barrier from the lowest earlier minimum on the surface to the saddle, in eV", "methods_and_checks": [{"for": ["Br₂", "Cl₂"], "about": "Plane-wave PAW DFT on slabs in VASP 6.6.1, with no zero-point terms. A learned potential proposed the structures, r²SCAN+rVV10 converged them, and any other method is a single point on those. Where 17 saddles from the same search were set against experiments, mostly for small molecules on silicon and metals, r²SCAN+rVV10's energy from the gas was off by 0.38 eV on average (70% of their mean size), and too low in 16. Against seven measured activation energies of eliminations from silanes, halodisilanes and germanes in the gas, r²SCAN+rVV10 with zero-point terms was off by 0.18 eV on average (8%), and missed our mark on the changes between like reactions (0.28 eV off, or about 100% of their mean size). On those molecules ωB97M-V (7%) and CCSD(T) (5%) met our marks. The highest step of one atom's removal didn't predict the measured activation energies of eight whole etches of Si and SiO₂, and missed our mark. Three of those, all by halogens or their atoms, had a stage for which no path to a stable product was found, and the other five were off by 0.8 eV on average (about 80%). These checks, and any counts of repeated searches, are from calculations in our DFT code, another code. The quickest 26 of 28 steps that were searched afresh in both codes had the same sort of outcome, though in one a search found only a part of the path. Their r²SCAN+rVV10 barriers and other energies differed by a mean 0.018 eV (under 2%), and by at most 0.05 eV but for two reaction energies (0.13 and 0.28 eV), whose searches probably found different products. The other 2 weren't compared. RPBE has no dispersion term, so can put a state that dispersion binds, as it does a large adsorbed molecule, far too high. The methods' agreement is therefore also counted without it."}, {"for": ["F₂", "HBr", "HCl", "HF", "H₂", "H₂O", "NH₃"], "about": "Plane-wave PAW DFT on slabs in VASP 6.6.1, with no zero-point terms. A learned potential proposed the structures, r²SCAN+rVV10 converged them, and any other method is a single point on those. Where 17 saddles from the same search were set against experiments, mostly for small molecules on silicon and metals, r²SCAN+rVV10's energy from the gas was off by 0.38 eV on average (70% of their mean size), and too low in 16. Against seven measured activation energies of eliminations from silanes, halodisilanes and germanes in the gas, r²SCAN+rVV10 with zero-point terms was off by 0.18 eV on average (8%), and missed our mark on the changes between like reactions (0.28 eV off, or about 100% of their mean size). On those molecules ωB97M-V (7%) and CCSD(T) (5%) met our marks. The highest step of one atom's removal didn't predict the measured activation energies of eight whole etches of Si and SiO₂, and missed our mark. Three of those, all by halogens or their atoms, had a stage for which no path to a stable product was found, and the other five were off by 0.8 eV on average (about 80%). These checks, and any counts of repeated searches, are from calculations in our DFT code, another code. The quickest 26 of 28 steps that were searched afresh in both codes had the same sort of outcome, though in one a search found only a part of the path. Their r²SCAN+rVV10 barriers and other energies differed by a mean 0.018 eV (under 2%), and by at most 0.05 eV but for two reaction energies (0.13 and 0.28 eV), whose searches probably found different products. The other 2 weren't compared. RPBE has no dispersion term, so can put a state that dispersion binds, as it does a large adsorbed molecule, far too high. The methods' agreement is therefore also counted without it. A value “on a cluster” is a hybrid's on the slab, corrected to the named method on a cluster that is cut from it, and so isn't independent of that hybrid's."}], "members": [{"member": "Br₂", "note": "No path was found. A search for the etchant's first reaction there has a record of its own."}, {"member": "Cl₂", "note": "No path was found. A search for the etchant's first reaction there has a record of its own."}, {"member": "F₂", "note": "A path with no barrier was found. A search for the etchant's first reaction there has a record of its own. Its path was found by leading the etchant in along one line, and a free one may react elsewhere first. Its molecule's second half binds only later, and may well land elsewhere."}, {"member": "HBr", "r²SCAN+rVV10": 1.68, "HSE06-D3(BJ)": 1.79, "rev-vdW-DF2": 1.56, "RPBE": 1.72, "ωB97M-V on a cluster": 1.91}, {"member": "HCl", "r²SCAN+rVV10": 1.92, "HSE06-D3(BJ)": 2.04, "rev-vdW-DF2": 1.78, "RPBE": 1.96, "ωB97M-V on a cluster": 2.16}, {"member": "HF", "r²SCAN+rVV10": 1.91, "HSE06-D3(BJ)": 2.08, "rev-vdW-DF2": 1.8, "RPBE": 2.04, "ωB97M-V on a cluster": 2.12}, {"member": "H₂", "r²SCAN+rVV10": 2.87, "CCSD(T) on a cluster": 3.16, "HSE06-D3(BJ)": 2.86, "rev-vdW-DF2": 2.7, "RPBE": 2.93, "ωB97M-V on a cluster": 3.0}, {"member": "H₂O", "r²SCAN+rVV10": 1.83, "HSE06-D3(BJ)": 1.96, "rev-vdW-DF2": 1.76, "RPBE": 2.12, "ωB97M-V on a cluster": 2.0}, {"member": "NH₃", "r²SCAN+rVV10": 1.89, "HSE06-D3(BJ)": 1.96, "rev-vdW-DF2": 1.86, "RPBE": 2.23, "ωB97M-V on a cluster": 2.05}], "agreement": {"margin": 0.03, "all methods but RPBE and ωB97M-V on a cluster and CCSD(T) on a cluster": {"on_each_member's_sign": {"agree": 6, "disagree": 0}, "on_each_pair's_order": {"agree": 10, "disagree": 2, "too_close_to_tell": 3}}, "all methods": {"on_each_member's_sign": {"agree": 6, "disagree": 0}, "on_each_pair's_order": {"agree": 9, "disagree": 5, "too_close_to_tell": 1}}, "HSE06-D3(BJ) against r²SCAN+rVV10": {"on_each_member's_sign": {"agree": 6, "disagree": 0}, "on_each_pair's_order": {"agree": 11, "disagree": 0, "too_close_to_tell": 4}, "mean_difference": 0.0983, "mean_absolute_difference_as_percent_of_the_mean_size": 5.0, "mean_absolute_difference_in_changes_between_members_as_percent_of_their_mean_size": 17.5}, "rev-vdW-DF2 against r²SCAN+rVV10": {"on_each_member's_sign": {"agree": 6, "disagree": 0}, "on_each_pair's_order": {"agree": 11, "disagree": 0, "too_close_to_tell": 4}, "mean_difference": -0.107, "mean_absolute_difference_as_percent_of_the_mean_size": 5.3, "mean_absolute_difference_in_changes_between_members_as_percent_of_their_mean_size": 14.7}, "RPBE against r²SCAN+rVV10": {"on_each_member's_sign": {"agree": 6, "disagree": 0}, "on_each_pair's_order": {"agree": 10, "disagree": 2, "too_close_to_tell": 3}, "mean_difference": 0.15, "mean_absolute_difference_as_percent_of_the_mean_size": 7.4, "mean_absolute_difference_in_changes_between_members_as_percent_of_their_mean_size": 37.2}, "ωB97M-V on a cluster against r²SCAN+rVV10": {"on_each_member's_sign": {"agree": 6, "disagree": 0}, "on_each_pair's_order": {"agree": 12, "disagree": 0, "too_close_to_tell": 3}, "mean_difference": 0.19, "mean_absolute_difference_as_percent_of_the_mean_size": 9.4, "mean_absolute_difference_in_changes_between_members_as_percent_of_their_mean_size": 12.8}}}, {"quantity": "the largest rise on the whole way from the reactants to the products, any desorption included, in eV", "methods_and_checks": [{"for": ["Br₂", "Cl₂"], "about": "Plane-wave PAW DFT on slabs in VASP 6.6.1, with no zero-point terms. A learned potential proposed the structures, r²SCAN+rVV10 converged them, and any other method is a single point on those. Where 17 saddles from the same search were set against experiments, mostly for small molecules on silicon and metals, r²SCAN+rVV10's energy from the gas was off by 0.38 eV on average (70% of their mean size), and too low in 16. Against seven measured activation energies of eliminations from silanes, halodisilanes and germanes in the gas, r²SCAN+rVV10 with zero-point terms was off by 0.18 eV on average (8%), and missed our mark on the changes between like reactions (0.28 eV off, or about 100% of their mean size). On those molecules ωB97M-V (7%) and CCSD(T) (5%) met our marks. The highest step of one atom's removal didn't predict the measured activation energies of eight whole etches of Si and SiO₂, and missed our mark. Three of those, all by halogens or their atoms, had a stage for which no path to a stable product was found, and the other five were off by 0.8 eV on average (about 80%). These checks, and any counts of repeated searches, are from calculations in our DFT code, another code. The quickest 26 of 28 steps that were searched afresh in both codes had the same sort of outcome, though in one a search found only a part of the path. Their r²SCAN+rVV10 barriers and other energies differed by a mean 0.018 eV (under 2%), and by at most 0.05 eV but for two reaction energies (0.13 and 0.28 eV), whose searches probably found different products. The other 2 weren't compared. RPBE has no dispersion term, so can put a state that dispersion binds, as it does a large adsorbed molecule, far too high. The methods' agreement is therefore also counted without it."}, {"for": ["F₂", "HBr", "HCl", "HF", "H₂", "H₂O", "NH₃"], "about": "Plane-wave PAW DFT on slabs in VASP 6.6.1, with no zero-point terms. A learned potential proposed the structures, r²SCAN+rVV10 converged them, and any other method is a single point on those. Where 17 saddles from the same search were set against experiments, mostly for small molecules on silicon and metals, r²SCAN+rVV10's energy from the gas was off by 0.38 eV on average (70% of their mean size), and too low in 16. Against seven measured activation energies of eliminations from silanes, halodisilanes and germanes in the gas, r²SCAN+rVV10 with zero-point terms was off by 0.18 eV on average (8%), and missed our mark on the changes between like reactions (0.28 eV off, or about 100% of their mean size). On those molecules ωB97M-V (7%) and CCSD(T) (5%) met our marks. The highest step of one atom's removal didn't predict the measured activation energies of eight whole etches of Si and SiO₂, and missed our mark. Three of those, all by halogens or their atoms, had a stage for which no path to a stable product was found, and the other five were off by 0.8 eV on average (about 80%). These checks, and any counts of repeated searches, are from calculations in our DFT code, another code. The quickest 26 of 28 steps that were searched afresh in both codes had the same sort of outcome, though in one a search found only a part of the path. Their r²SCAN+rVV10 barriers and other energies differed by a mean 0.018 eV (under 2%), and by at most 0.05 eV but for two reaction energies (0.13 and 0.28 eV), whose searches probably found different products. The other 2 weren't compared. RPBE has no dispersion term, so can put a state that dispersion binds, as it does a large adsorbed molecule, far too high. The methods' agreement is therefore also counted without it. A value “on a cluster” is a hybrid's on the slab, corrected to the named method on a cluster that is cut from it, and so isn't independent of that hybrid's."}], "members": [{"member": "Br₂", "note": "No path was found. A search for the etchant's first reaction there has a record of its own."}, {"member": "Cl₂", "note": "No path was found. A search for the etchant's first reaction there has a record of its own."}, {"member": "F₂", "note": "No saddle was found. Its own record lists a doubt. A search for the etchant's first reaction there has a record of its own. Its path was found by leading the etchant in along one line, and a free one may react elsewhere first. Its molecule's second half binds only later, and may well land elsewhere.", "r²SCAN+rVV10": 0.0}, {"member": "HBr", "r²SCAN+rVV10": 1.68, "HSE06-D3(BJ)": 1.79, "rev-vdW-DF2": 1.56, "RPBE": 1.76, "ωB97M-V on a cluster": 1.91}, {"member": "HCl", "r²SCAN+rVV10": 1.92, "HSE06-D3(BJ)": 2.04, "rev-vdW-DF2": 1.78, "RPBE": 1.99, "ωB97M-V on a cluster": 2.16}, {"member": "HF", "r²SCAN+rVV10": 1.91, "HSE06-D3(BJ)": 2.08, "rev-vdW-DF2": 1.8, "RPBE": 2.04, "ωB97M-V on a cluster": 2.12}, {"member": "H₂", "r²SCAN+rVV10": 2.87, "CCSD(T) on a cluster": 3.16, "HSE06-D3(BJ)": 2.86, "rev-vdW-DF2": 2.7, "RPBE": 2.93, "ωB97M-V on a cluster": 3.0}, {"member": "H₂O", "r²SCAN+rVV10": 1.83, "HSE06-D3(BJ)": 1.96, "rev-vdW-DF2": 1.76, "RPBE": 2.17, "ωB97M-V on a cluster": 2.0}, {"member": "NH₃", "r²SCAN+rVV10": 1.89, "HSE06-D3(BJ)": 1.96, "rev-vdW-DF2": 1.86, "RPBE": 2.28, "ωB97M-V on a cluster": 2.05}], "agreement": {"margin": 0.03, "all methods but RPBE and ωB97M-V on a cluster and CCSD(T) on a cluster": {"on_each_member's_sign": {"agree": 6, "disagree": 0}, "on_each_pair's_order": {"agree": 10, "disagree": 2, "too_close_to_tell": 3}}, "all methods": {"on_each_member's_sign": {"agree": 6, "disagree": 0}, "on_each_pair's_order": {"agree": 9, "disagree": 5, "too_close_to_tell": 1}}, "HSE06-D3(BJ) against r²SCAN+rVV10": {"on_each_member's_sign": {"agree": 6, "disagree": 0}, "on_each_pair's_order": {"agree": 11, "disagree": 0, "too_close_to_tell": 4}, "mean_difference": 0.0983, "mean_absolute_difference_as_percent_of_the_mean_size": 5.0, "mean_absolute_difference_in_changes_between_members_as_percent_of_their_mean_size": 17.5}, "rev-vdW-DF2 against r²SCAN+rVV10": {"on_each_member's_sign": {"agree": 6, "disagree": 0}, "on_each_pair's_order": {"agree": 11, "disagree": 0, "too_close_to_tell": 4}, "mean_difference": -0.107, "mean_absolute_difference_as_percent_of_the_mean_size": 5.3, "mean_absolute_difference_in_changes_between_members_as_percent_of_their_mean_size": 14.7}, "RPBE against r²SCAN+rVV10": {"on_each_member's_sign": {"agree": 6, "disagree": 0}, "on_each_pair's_order": {"agree": 10, "disagree": 2, "too_close_to_tell": 3}, "mean_difference": 0.178, "mean_absolute_difference_as_percent_of_the_mean_size": 8.8, "mean_absolute_difference_in_changes_between_members_as_percent_of_their_mean_size": 40.2}, "ωB97M-V on a cluster against r²SCAN+rVV10": {"on_each_member's_sign": {"agree": 6, "disagree": 0}, "on_each_pair's_order": {"agree": 12, "disagree": 0, "too_close_to_tell": 3}, "mean_difference": 0.19, "mean_absolute_difference_as_percent_of_the_mean_size": 9.4, "mean_absolute_difference_in_changes_between_members_as_percent_of_their_mean_size": 12.8}}}, {"quantity": "the saddle's energy from the gas, in eV", "methods_and_checks": [{"for": ["Br₂", "Cl₂"], "about": "Plane-wave PAW DFT on slabs in VASP 6.6.1, with no zero-point terms. A learned potential proposed the structures, r²SCAN+rVV10 converged them, and any other method is a single point on those. Where 17 saddles from the same search were set against experiments, mostly for small molecules on silicon and metals, r²SCAN+rVV10's energy from the gas was off by 0.38 eV on average (70% of their mean size), and too low in 16. Against seven measured activation energies of eliminations from silanes, halodisilanes and germanes in the gas, r²SCAN+rVV10 with zero-point terms was off by 0.18 eV on average (8%), and missed our mark on the changes between like reactions (0.28 eV off, or about 100% of their mean size). On those molecules ωB97M-V (7%) and CCSD(T) (5%) met our marks. The highest step of one atom's removal didn't predict the measured activation energies of eight whole etches of Si and SiO₂, and missed our mark. Three of those, all by halogens or their atoms, had a stage for which no path to a stable product was found, and the other five were off by 0.8 eV on average (about 80%). These checks, and any counts of repeated searches, are from calculations in our DFT code, another code. The quickest 26 of 28 steps that were searched afresh in both codes had the same sort of outcome, though in one a search found only a part of the path. Their r²SCAN+rVV10 barriers and other energies differed by a mean 0.018 eV (under 2%), and by at most 0.05 eV but for two reaction energies (0.13 and 0.28 eV), whose searches probably found different products. The other 2 weren't compared. RPBE has no dispersion term, so can put a state that dispersion binds, as it does a large adsorbed molecule, far too high. The methods' agreement is therefore also counted without it."}, {"for": ["F₂", "HBr", "HCl", "HF", "H₂", "H₂O", "NH₃"], "about": "Plane-wave PAW DFT on slabs in VASP 6.6.1, with no zero-point terms. A learned potential proposed the structures, r²SCAN+rVV10 converged them, and any other method is a single point on those. Where 17 saddles from the same search were set against experiments, mostly for small molecules on silicon and metals, r²SCAN+rVV10's energy from the gas was off by 0.38 eV on average (70% of their mean size), and too low in 16. Against seven measured activation energies of eliminations from silanes, halodisilanes and germanes in the gas, r²SCAN+rVV10 with zero-point terms was off by 0.18 eV on average (8%), and missed our mark on the changes between like reactions (0.28 eV off, or about 100% of their mean size). On those molecules ωB97M-V (7%) and CCSD(T) (5%) met our marks. The highest step of one atom's removal didn't predict the measured activation energies of eight whole etches of Si and SiO₂, and missed our mark. Three of those, all by halogens or their atoms, had a stage for which no path to a stable product was found, and the other five were off by 0.8 eV on average (about 80%). These checks, and any counts of repeated searches, are from calculations in our DFT code, another code. The quickest 26 of 28 steps that were searched afresh in both codes had the same sort of outcome, though in one a search found only a part of the path. Their r²SCAN+rVV10 barriers and other energies differed by a mean 0.018 eV (under 2%), and by at most 0.05 eV but for two reaction energies (0.13 and 0.28 eV), whose searches probably found different products. The other 2 weren't compared. RPBE has no dispersion term, so can put a state that dispersion binds, as it does a large adsorbed molecule, far too high. The methods' agreement is therefore also counted without it. A value “on a cluster” is a hybrid's on the slab, corrected to the named method on a cluster that is cut from it, and so isn't independent of that hybrid's."}], "members": [{"member": "Br₂", "note": "No path was found. A search for the etchant's first reaction there has a record of its own."}, {"member": "Cl₂", "note": "No path was found. A search for the etchant's first reaction there has a record of its own."}, {"member": "F₂", "note": "A path with no barrier was found. A search for the etchant's first reaction there has a record of its own. Its path was found by leading the etchant in along one line, and a free one may react elsewhere first. Its molecule's second half binds only later, and may well land elsewhere."}, {"member": "HBr", "r²SCAN+rVV10": 1.52, "HSE06-D3(BJ)": 1.57, "rev-vdW-DF2": 1.39, "RPBE": 1.76, "ωB97M-V on a cluster": 1.76}, {"member": "HCl", "r²SCAN+rVV10": 1.76, "HSE06-D3(BJ)": 1.86, "rev-vdW-DF2": 1.63, "RPBE": 1.99, "ωB97M-V on a cluster": 2.02}, {"member": "HF", "r²SCAN+rVV10": 1.75, "HSE06-D3(BJ)": 1.94, "rev-vdW-DF2": 1.65, "RPBE": 2.03, "ωB97M-V on a cluster": 1.99}, {"member": "H₂", "r²SCAN+rVV10": 2.84, "CCSD(T) on a cluster": 3.12, "HSE06-D3(BJ)": 2.81, "rev-vdW-DF2": 2.66, "RPBE": 2.95, "ωB97M-V on a cluster": 2.96}, {"member": "H₂O", "r²SCAN+rVV10": 1.68, "HSE06-D3(BJ)": 1.83, "rev-vdW-DF2": 1.63, "RPBE": 2.17, "ωB97M-V on a cluster": 1.87}, {"member": "NH₃", "r²SCAN+rVV10": 1.72, "HSE06-D3(BJ)": 1.8, "rev-vdW-DF2": 1.69, "RPBE": 2.28, "ωB97M-V on a cluster": 1.88}], "agreement": {"margin": 0.03, "all methods but RPBE and ωB97M-V on a cluster and CCSD(T) on a cluster": {"on_each_member's_sign": {"agree": 6, "disagree": 0}, "on_each_pair's_order": {"agree": 9, "disagree": 2, "too_close_to_tell": 4}}, "all methods": {"on_each_member's_sign": {"agree": 6, "disagree": 0}, "on_each_pair's_order": {"agree": 9, "disagree": 4, "too_close_to_tell": 2}}, "HSE06-D3(BJ) against r²SCAN+rVV10": {"on_each_member's_sign": {"agree": 6, "disagree": 0}, "on_each_pair's_order": {"agree": 11, "disagree": 0, "too_close_to_tell": 4}, "mean_difference": 0.09, "mean_absolute_difference_as_percent_of_the_mean_size": 5.3, "mean_absolute_difference_in_changes_between_members_as_percent_of_their_mean_size": 20.7}, "rev-vdW-DF2 against r²SCAN+rVV10": {"on_each_member's_sign": {"agree": 6, "disagree": 0}, "on_each_pair's_order": {"agree": 10, "disagree": 1, "too_close_to_tell": 4}, "mean_difference": -0.103, "mean_absolute_difference_as_percent_of_the_mean_size": 5.5, "mean_absolute_difference_in_changes_between_members_as_percent_of_their_mean_size": 14.8}, "RPBE against r²SCAN+rVV10": {"on_each_member's_sign": {"agree": 6, "disagree": 0}, "on_each_pair's_order": {"agree": 10, "disagree": 3, "too_close_to_tell": 2}, "mean_difference": 0.318, "mean_absolute_difference_as_percent_of_the_mean_size": 16.9, "mean_absolute_difference_in_changes_between_members_as_percent_of_their_mean_size": 44.7}, "ωB97M-V on a cluster against r²SCAN+rVV10": {"on_each_member's_sign": {"agree": 6, "disagree": 0}, "on_each_pair's_order": {"agree": 12, "disagree": 0, "too_close_to_tell": 3}, "mean_difference": 0.202, "mean_absolute_difference_as_percent_of_the_mean_size": 10.7, "mean_absolute_difference_in_changes_between_members_as_percent_of_their_mean_size": 14.4}}}, {"quantity": "the reaction energy, in eV", "methods_and_checks": [{"for": ["Br₂", "Cl₂"], "about": "Plane-wave PAW DFT on slabs in VASP 6.6.1, with no zero-point terms. A learned potential proposed the structures, r²SCAN+rVV10 converged them, and any other method is a single point on those. Where 17 saddles from the same search were set against experiments, mostly for small molecules on silicon and metals, r²SCAN+rVV10's energy from the gas was off by 0.38 eV on average (70% of their mean size), and too low in 16. Against seven measured activation energies of eliminations from silanes, halodisilanes and germanes in the gas, r²SCAN+rVV10 with zero-point terms was off by 0.18 eV on average (8%), and missed our mark on the changes between like reactions (0.28 eV off, or about 100% of their mean size). On those molecules ωB97M-V (7%) and CCSD(T) (5%) met our marks. The highest step of one atom's removal didn't predict the measured activation energies of eight whole etches of Si and SiO₂, and missed our mark. Three of those, all by halogens or their atoms, had a stage for which no path to a stable product was found, and the other five were off by 0.8 eV on average (about 80%). These checks, and any counts of repeated searches, are from calculations in our DFT code, another code. The quickest 26 of 28 steps that were searched afresh in both codes had the same sort of outcome, though in one a search found only a part of the path. Their r²SCAN+rVV10 barriers and other energies differed by a mean 0.018 eV (under 2%), and by at most 0.05 eV but for two reaction energies (0.13 and 0.28 eV), whose searches probably found different products. The other 2 weren't compared. RPBE has no dispersion term, so can put a state that dispersion binds, as it does a large adsorbed molecule, far too high. The methods' agreement is therefore also counted without it."}, {"for": ["F₂", "HBr", "HCl", "HF", "H₂", "H₂O", "NH₃"], "about": "Plane-wave PAW DFT on slabs in VASP 6.6.1, with no zero-point terms. A learned potential proposed the structures, r²SCAN+rVV10 converged them, and any other method is a single point on those. Where 17 saddles from the same search were set against experiments, mostly for small molecules on silicon and metals, r²SCAN+rVV10's energy from the gas was off by 0.38 eV on average (70% of their mean size), and too low in 16. Against seven measured activation energies of eliminations from silanes, halodisilanes and germanes in the gas, r²SCAN+rVV10 with zero-point terms was off by 0.18 eV on average (8%), and missed our mark on the changes between like reactions (0.28 eV off, or about 100% of their mean size). On those molecules ωB97M-V (7%) and CCSD(T) (5%) met our marks. The highest step of one atom's removal didn't predict the measured activation energies of eight whole etches of Si and SiO₂, and missed our mark. Three of those, all by halogens or their atoms, had a stage for which no path to a stable product was found, and the other five were off by 0.8 eV on average (about 80%). These checks, and any counts of repeated searches, are from calculations in our DFT code, another code. The quickest 26 of 28 steps that were searched afresh in both codes had the same sort of outcome, though in one a search found only a part of the path. Their r²SCAN+rVV10 barriers and other energies differed by a mean 0.018 eV (under 2%), and by at most 0.05 eV but for two reaction energies (0.13 and 0.28 eV), whose searches probably found different products. The other 2 weren't compared. RPBE has no dispersion term, so can put a state that dispersion binds, as it does a large adsorbed molecule, far too high. The methods' agreement is therefore also counted without it. A value “on a cluster” is a hybrid's on the slab, corrected to the named method on a cluster that is cut from it, and so isn't independent of that hybrid's."}], "members": [{"member": "Br₂", "note": "Its own record lists a doubt. A search for the etchant's first reaction there has a record of its own. It's to the lowest product found. The first search's product gives -1.17 eV in r²SCAN+rVV10.", "r²SCAN+rVV10": -1.56, "HSE06-D3(BJ)": -1.68, "rev-vdW-DF2": -1.37, "RPBE": -0.49}, {"member": "Cl₂", "note": "Its own record lists a doubt. A search for the etchant's first reaction there has a record of its own. It's to the lowest product found. The first search's product gives -1.85 eV in r²SCAN+rVV10. ", "r²SCAN+rVV10": -2.14, "HSE06-D3(BJ)": -2.15, "rev-vdW-DF2": -1.92, "RPBE": -1.15}, {"member": "F₂", "note": "Its own record lists a doubt. A search for the etchant's first reaction there has a record of its own.", "r²SCAN+rVV10": -5.5, "HSE06-D3(BJ)": -5.28, "rev-vdW-DF2": -5.22, "RPBE": -4.61, "ωB97M-V on a cluster": -5.55}, {"member": "HBr", "r²SCAN+rVV10": 0.26, "HSE06-D3(BJ)": 0.19, "rev-vdW-DF2": 0.26, "RPBE": 0.85, "ωB97M-V on a cluster": 0.18}, {"member": "HCl", "r²SCAN+rVV10": 0.4, "HSE06-D3(BJ)": 0.39, "rev-vdW-DF2": 0.42, "RPBE": 0.97, "ωB97M-V on a cluster": 0.34}, {"member": "HF", "r²SCAN+rVV10": 0.55, "HSE06-D3(BJ)": 0.7, "rev-vdW-DF2": 0.6, "RPBE": 1.01, "ωB97M-V on a cluster": 0.53}, {"member": "H₂", "r²SCAN+rVV10": 0.94, "CCSD(T) on a cluster": 0.91, "HSE06-D3(BJ)": 0.89, "rev-vdW-DF2": 1.0, "RPBE": 1.27, "ωB97M-V on a cluster": 0.83}, {"member": "H₂O", "r²SCAN+rVV10": 0.94, "HSE06-D3(BJ)": 1.04, "rev-vdW-DF2": 0.97, "RPBE": 1.46, "ωB97M-V on a cluster": 0.91}, {"member": "NH₃", "r²SCAN+rVV10": 1.2, "HSE06-D3(BJ)": 1.23, "rev-vdW-DF2": 1.22, "RPBE": 1.76, "ωB97M-V on a cluster": 1.16}], "agreement": {"margin": 0.03, "all methods but RPBE and ωB97M-V on a cluster and CCSD(T) on a cluster": {"on_each_member's_sign": {"agree": 9, "disagree": 0}, "on_each_pair's_order": {"agree": 35, "disagree": 0, "too_close_to_tell": 1}}, "all methods": {"on_each_member's_sign": {"agree": 9, "disagree": 0}, "on_each_pair's_order": {"agree": 35, "disagree": 0, "too_close_to_tell": 1}}, "HSE06-D3(BJ) against r²SCAN+rVV10": {"on_each_member's_sign": {"agree": 9, "disagree": 0}, "on_each_pair's_order": {"agree": 35, "disagree": 0, "too_close_to_tell": 1}, "mean_difference": 0.0267, "mean_absolute_difference_as_percent_of_the_mean_size": 5.6, "mean_absolute_difference_in_changes_between_members_as_percent_of_their_mean_size": 5.7}, "rev-vdW-DF2 against r²SCAN+rVV10": {"on_each_member's_sign": {"agree": 9, "disagree": 0}, "on_each_pair's_order": {"agree": 35, "disagree": 0, "too_close_to_tell": 1}, "mean_difference": 0.0967, "mean_absolute_difference_as_percent_of_the_mean_size": 6.4, "mean_absolute_difference_in_changes_between_members_as_percent_of_their_mean_size": 5.1}, "RPBE against r²SCAN+rVV10": {"on_each_member's_sign": {"agree": 9, "disagree": 0}, "on_each_pair's_order": {"agree": 35, "disagree": 0, "too_close_to_tell": 1}, "mean_difference": 0.664, "mean_absolute_difference_as_percent_of_the_mean_size": 44.3, "mean_absolute_difference_in_changes_between_members_as_percent_of_their_mean_size": 12.9}, "ωB97M-V on a cluster against r²SCAN+rVV10": {"on_each_member's_sign": {"agree": 7, "disagree": 0}, "on_each_pair's_order": {"agree": 20, "disagree": 0, "too_close_to_tell": 1}, "mean_difference": -0.0557, "mean_absolute_difference_as_percent_of_the_mean_size": 4.0, "mean_absolute_difference_in_changes_between_members_as_percent_of_their_mean_size": 1.8}}}, {"quantity": "the adsorption energy, in eV", "methods_and_checks": ["Plane-wave PAW DFT on slabs in VASP 6.6.1, with no zero-point terms. A learned potential proposed the structures, r²SCAN+rVV10 converged them, and any other method is a single point on those. Where 17 saddles from the same search were set against experiments, mostly for small molecules on silicon and metals, r²SCAN+rVV10's energy from the gas was off by 0.38 eV on average (70% of their mean size), and too low in 16. Against seven measured activation energies of eliminations from silanes, halodisilanes and germanes in the gas, r²SCAN+rVV10 with zero-point terms was off by 0.18 eV on average (8%), and missed our mark on the changes between like reactions (0.28 eV off, or about 100% of their mean size). On those molecules ωB97M-V (7%) and CCSD(T) (5%) met our marks. The highest step of one atom's removal didn't predict the measured activation energies of eight whole etches of Si and SiO₂, and missed our mark. Three of those, all by halogens or their atoms, had a stage for which no path to a stable product was found, and the other five were off by 0.8 eV on average (about 80%). These checks, and any counts of repeated searches, are from calculations in our DFT code, another code. The quickest 26 of 28 steps that were searched afresh in both codes had the same sort of outcome, though in one a search found only a part of the path. Their r²SCAN+rVV10 barriers and other energies differed by a mean 0.018 eV (under 2%), and by at most 0.05 eV but for two reaction energies (0.13 and 0.28 eV), whose searches probably found different products. The other 2 weren't compared. RPBE has no dispersion term, so can put a state that dispersion binds, as it does a large adsorbed molecule, far too high. The methods' agreement is therefore also counted without it. A value “on a cluster” is a hybrid's on the slab, corrected to the named method on a cluster that is cut from it, and so isn't independent of that hybrid's."], "members": [{"member": "HBr", "r²SCAN+rVV10": -0.16, "HSE06-D3(BJ)": -0.21, "rev-vdW-DF2": -0.17, "RPBE": 0.04, "ωB97M-V on a cluster": -0.16}, {"member": "HCl", "r²SCAN+rVV10": -0.15, "HSE06-D3(BJ)": -0.18, "rev-vdW-DF2": -0.15, "RPBE": 0.04, "ωB97M-V on a cluster": -0.14}, {"member": "HF", "r²SCAN+rVV10": -0.17, "HSE06-D3(BJ)": -0.15, "rev-vdW-DF2": -0.15, "RPBE": -0.01, "ωB97M-V on a cluster": -0.13}, {"member": "H₂", "r²SCAN+rVV10": -0.03, "CCSD(T) on a cluster": -0.04, "HSE06-D3(BJ)": -0.05, "rev-vdW-DF2": -0.04, "RPBE": 0.01, "ωB97M-V on a cluster": -0.04}, {"member": "H₂O", "r²SCAN+rVV10": -0.15, "HSE06-D3(BJ)": -0.13, "rev-vdW-DF2": -0.13, "RPBE": 0.04, "ωB97M-V on a cluster": -0.14}, {"member": "NH₃", "r²SCAN+rVV10": -0.16, "HSE06-D3(BJ)": -0.16, "rev-vdW-DF2": -0.16, "RPBE": 0.05, "ωB97M-V on a cluster": -0.17}], "agreement": {"margin": 0.03, "all methods but RPBE and ωB97M-V on a cluster and CCSD(T) on a cluster": {"on_each_member's_sign": {"agree": 5, "disagree": 0, "too_close_to_tell": 1}, "on_each_pair's_order": {"agree": 5, "disagree": 0, "too_close_to_tell": 10}}, "all methods": {"on_each_member's_sign": {"agree": 0, "disagree": 4, "too_close_to_tell": 2}, "on_each_pair's_order": {"agree": 0, "disagree": 3, "too_close_to_tell": 12}}, "HSE06-D3(BJ) against r²SCAN+rVV10": {"on_each_member's_sign": {"agree": 5, "disagree": 0, "too_close_to_tell": 1}, "on_each_pair's_order": {"agree": 5, "disagree": 0, "too_close_to_tell": 10}, "mean_difference": -0.01, "mean_absolute_difference_as_percent_of_the_mean_size": 17.1, "mean_absolute_difference_in_changes_between_members_as_percent_of_their_mean_size": 70.3}, "rev-vdW-DF2 against r²SCAN+rVV10": {"on_each_member's_sign": {"agree": 5, "disagree": 0, "too_close_to_tell": 1}, "on_each_pair's_order": {"agree": 5, "disagree": 0, "too_close_to_tell": 10}, "mean_difference": 0.00333, "mean_absolute_difference_as_percent_of_the_mean_size": 7.3, "mean_absolute_difference_in_changes_between_members_as_percent_of_their_mean_size": 32.4}, "RPBE against r²SCAN+rVV10": {"on_each_member's_sign": {"agree": 0, "disagree": 4, "too_close_to_tell": 2}, "on_each_pair's_order": {"agree": 0, "disagree": 1, "too_close_to_tell": 14}, "mean_difference": 0.165, "mean_absolute_difference_as_percent_of_the_mean_size": 120.7, "mean_absolute_difference_in_changes_between_members_as_percent_of_their_mean_size": 131.1}, "ωB97M-V on a cluster against r²SCAN+rVV10": {"on_each_member's_sign": {"agree": 5, "disagree": 0, "too_close_to_tell": 1}, "on_each_pair's_order": {"agree": 5, "disagree": 0, "too_close_to_tell": 10}, "mean_difference": 0.00667, "mean_absolute_difference_as_percent_of_the_mean_size": 9.8, "mean_absolute_difference_in_changes_between_members_as_percent_of_their_mean_size": 43.2}}}]}